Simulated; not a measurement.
{"formula": "La2RhIrGa", "space_group": "P4/nmm", "property": "relaxed structure and formation energy", "method": {"name": "r²SCAN", "program": "our DFT code", "known_error": "On alloys and other crystals with few anions or none in our tests, it missed measured formation enthalpies by 0.05 eV per atom and volumes by 1.5% on average. Its competing phases and elements may have used any of our builds. Put on one zero, their energies agreed within 0.13 meV per atom in nine of ten, but about one magnetic run in fifty ended in another state."}, "notes": ["A learned potential took the relaxation's first steps, and DFT finished it. No distortion of lower symmetry was looked for, except any that an order of spins or orbitals brings, so the crystal may be unstable against one.", "The values with spin–orbit coupling rest on a further run, with no atom moved. All the others leave it out. In our tests on six compounds, our DFT code and VASP differed by 0.01 eV per atom on average in the coupling's effect on the formation energy.", "The hull is built from a list of measured and predicted phases of these elements, in the same method. Most of those were relaxed by a learned potential and then loosely by DFT, which in a few left the potential's cell as it was.", "In our tests the cohesive energies of 22 transition metals missed by 0.4 eV per atom on average, and a compound carries its elements' errors in proportion.", "The states at the Fermi level are averaged over about 0.1 eV.", "A label such as La1 counts that element's sites, in the structure's order.", "The formation energy is relative to double hcp La, fcc Rh, fcc Ir and α-Ga.", "Our list of phases has no other structure of this formula, so none was compared."], "values": {"formation_energy_eV_per_atom": -0.811, "energy_above_hull_meV_per_atom": 42, "cohesive_energy_eV_per_atom": 5.46, "band_gap_eV": 0.0, "states_at_fermi_level_per_eV_per_atom": 0.42, "unenhanced_sommerfeld_coefficient_mJ_per_K2_per_mol_of_atoms": 0.98, "density_g_per_cm3": 8.8, "volume_Å3_per_atom": 24.26, "magnetic_order": "none", "formation_energy_with_spin_orbit_eV_per_atom": -0.787, "band_gap_with_spin_orbit_eV": 0.0, "states_at_fermi_level_with_spin_orbit_per_eV_per_atom": 0.42, "dimensions_of_bonding": 3, "is_polar": false, "nearest_neighbours_Å": {"Rh–Ga": 2.5, "La–Ir": 2.69}, "neighbours": {"La1": "1 Ir at 2.69 Å, 4 Rh at 3.19 Å and 4 Ga at 3.21 Å", "La2": "5 Ir (1 at 2.94 and 4 at 3.03 Å) [square pyramid]", "Rh": "4 Ga at 2.50 Å, 4 Rh at 3.03 Å and 4 La at 3.19 Å [distorted cuboctahedron]", "Ir": "6 La (1 at 2.69, 1 at 2.94 and 4 at 3.03 Å) [octahedron, uneven bonds, angles 86 to 94°]", "Ga": "4 Rh at 2.50 Å and 4 La at 3.21 Å"}, "shortest_distances_of_other_pairs_Å": {"Ga–Ga": 3.97}, "lowest_mixture_of_other_formulas": [{"formula": "La2Ir2Ga", "space_group": "C2/c", "share_of_atoms": 0.5, "formation_energy_eV_per_atom": -0.852, "structure_is_from": "Alexandria"}, {"formula": "LaRhGa", "space_group": "Pnma", "share_of_atoms": 0.3, "formation_energy_eV_per_atom": -0.883, "structure_is_by_analogy": true}, {"formula": "LaRh", "space_group": "P6_3/mmc", "share_of_atoms": 0.2, "formation_energy_eV_per_atom": -0.812, "structure_is_from": "Alexandria"}], "energy_above_that_mixture_meV_per_atom": 42}, "structure": {"origin_choice": 2, "cell": {"a": 4.278, "c": 13.254}, "sites": [["La", "2c", 0.25, 0.25, 0.179], ["La", "2c", 0.25, 0.25, 0.6035], ["Rh", "2a", 0.75, 0.25, 0], ["Ir", "2c", 0.25, 0.25, 0.3817], ["Ga", "2c", 0.25, 0.25, 0.9029]], "relaxed_in": "r²SCAN", "before_relaxation": {"source": "a calculated one from the Alexandria database", "space_group": "P4/nmm", "origin_choice": 2, "cell": {"a": 4.293, "c": 13.282}, "sites": [["La", "2c", 0.25, 0.25, 0.178], ["La", "2c", 0.25, 0.25, 0.6045], ["Rh", "2a", 0.75, 0.25, 0], ["Ir", "2c", 0.25, 0.25, 0.3828], ["Ga", "2c", 0.25, 0.25, 0.8995]]}}, "notes_on_the_results": {"notes": ["No lower state came from starting with parallel spins."]}, "run_times": {"relaxation_and_ground_state": ["The learned potential PET-MAD, first guess at the structure, which DFT may not use (10 atoms): 18 s on 4 vCPUs (AMD EPYC).", "Our DFT code, r²SCAN single point, 5 runs (10 atoms): from 11 s (128 k-points, light settings) to 23 s (384 k-points) on 4 vCPUs (AMD EPYC), summing to 79 s.", "Our DFT code, r²SCAN relaxation (10 atoms, 144 k-points, 6 steps): 24 s on 4 vCPUs (AMD EPYC).", "Our DFT code, r²SCAN single point with band energies (10 atoms, 243 k-points, bands at 111 k-points): 11 s on 16 vCPUs (AMD EPYC).", "Our DFT code, r²SCAN single point with density of states (10 atoms, 147 k-points, 1,176-point k-mesh for the density of states): 11 s on 16 vCPUs (AMD EPYC).", "Our DFT code, r²SCAN+SOC single point with density of states (10 atoms, 147 k-points, 1,176-point k-mesh for the density of states): 40 s on 16 vCPUs (AMD EPYC).", "Together these used 25 vCPU-minutes."]}}